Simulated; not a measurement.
{"formula": "RbHgSbCl6", "space_group": "P312", "property": "relaxed structure and formation energy", "method": {"name": "r²SCAN+rVV10", "program": "dft"}, "notes": ["A learned potential took the relaxation's first steps, and DFT finished it. No distortion of lower symmetry was looked for, except any that an order of spins or orbitals brings, so the crystal may be unstable against one.", "The values with spin–orbit coupling rest on a further run, with no atom moved. All the others leave it out.", "The hull is built from a list of measured and predicted phases of these elements, in the same method. Most of those were relaxed by a learned potential and then loosely by DFT, which in a few left the potential's cell as it was.", "Our list of phases has no other structure of this formula, so none was compared.", "The gap of a halide in r²SCAN+rVV10 is typically 25 to 35% too narrow, by our tests."], "values": {"formation_energy_eV_per_atom": -1.25, "energy_above_hull_meV_per_atom": 61, "cohesive_energy_eV_per_atom": 2.61, "band_gap_eV": 2.68, "gap_is_direct": false, "least_direct_gap_eV": 2.98, "density_g_per_cm3": 3.57, "volume_Å3_per_atom": 32.06, "magnetic_order": "none", "formation_energy_with_spin_orbit_eV_per_atom": -1.241, "band_gap_with_spin_orbit_eV": 2.68, "least_direct_gap_with_spin_orbit_eV": 2.98, "dimensions_of_bonding": 3, "is_polar": false, "nearest_neighbours_Å": {"Sb–Cl": 2.67, "Hg–Cl": 2.68, "Rb–Cl": 3.24}, "neighbours": {"Rb": "6 Cl at 3.24 Å [RbCl₆ octahedron]", "Hg": "6 Cl at 2.68 Å [HgCl₆ octahedron, angles 82 to 98°]", "Sb": "6 Cl at 2.67 Å [SbCl₆ octahedron, angles 83 to 98°]", "Cl": "1 Sb at 2.67 Å, 1 Hg at 2.68 Å (Sb–Cl–Hg 97°) and 1 Rb at 3.24 Å"}, "lowest_mixture_of_other_formulas": [{"formula": "RbSb2Cl7", "space_group": "P-1", "share_of_atoms": 0.556, "formation_energy_eV_per_atom": -1.367, "structure_is_by_analogy": true}, {"formula": "RbHg5Cl11", "space_group": "C2/m", "share_of_atoms": 0.236, "formation_energy_eV_per_atom": -1.037, "structure_is_from": "the Materials Project"}, {"formula": "RbHgCl3", "space_group": "Pnma", "share_of_atoms": 0.208, "formation_energy_eV_per_atom": -1.474, "structure_is_by_analogy": true}], "energy_above_that_mixture_meV_per_atom": 61}, "structure": {"cell": {"a": 6.952, "c": 6.894}, "sites": [["Rb", "1a", 0, 0, 0], ["Hg", "1d", "1/3", "2/3", 0.5], ["Sb", "1f", "2/3", "1/3", 0.5], ["Cl", "6l", 0.377, 0.0013, 0.2762]], "relaxed_in": "r²SCAN+rVV10", "before_relaxation": {"source": "a calculated one from the Alexandria database", "space_group": "P312", "cell": {"a": 7.072, "c": 7.243}, "sites": [["Rb", "1a", 0, 0, 0], ["Hg", "1d", "1/3", "2/3", 0.5], ["Sb", "1f", "2/3", "1/3", 0.5], ["Cl", "6l", 0.3773, 0.0037, 0.287]]}}, "notes_on_the_results": {"notes": ["Through its 6 Cl, Hg shares edges with 3 Sb. Through its 6 Cl, Sb shares edges with 3 Hg. That count leaves out Rb.", "The formation energy is relative to bcc Rb, solid Hg, rhombohedral Sb and Cl₂ molecules.", "No moments survive from a start with parallel spins.", "The band gap is indirect, from A to Γ. The least direct gap lies at Γ."], "on_the_method": {"known_error": "On compounds with a large volume per atom in our tests, it missed measured formation enthalpies by 0.06 eV per atom and volumes by 1.7% on average. Its competing phases and elements may have used any of our builds. Put on one zero, their energies agreed within 0.13 meV per atom in nine of ten, but about one magnetic run in fifty ended in another state."}}, "run_times": {"relaxation_and_ground_state": ["The learned potential PET-MAD, first guess at the structure, which DFT may not use (9 atoms): 14 s on 4 vCPUs (Intel Xeon).", "r²SCAN+rVV10 single point, 3 runs (9 atoms): from 6 s (3×3×3 k-mesh) to 22 s (4×4×4 k-mesh, spin-polarised) on 4 vCPUs (Intel Xeon), summing to 43 s.", "r²SCAN+rVV10 relaxation (9 atoms, 4×4×4 k-mesh, 7 steps): 21 s on 4 vCPUs (Intel Xeon).", "r²SCAN+rVV10 single point with band energies, 2 runs (9 atoms, 4×4×4 k-mesh): 11 s (bands at 12 k-points) and 14 s (bands at 34 k-points) on 4 vCPUs (Intel Xeon).", "r²SCAN+rVV10+SOC single point with band energies (9 atoms, 3×3×3 k-mesh, bands at 10 k-points): 9 s on 16 vCPUs (Intel Xeon).", "Together these used 9.3 vCPU-minutes."]}}